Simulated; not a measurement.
{"formula": "Co2PdSe6", "space_group": "C2/m", "property": "plasma frequency and Fermi velocity", "method": {"name": "r²SCAN+rVV10", "program": "The DFT code and BoltzTraP2 26.3.1", "known_error": "In our tests on 28 metals, its plasma frequencies missed the measured ones by 13% in the median and were mostly too high, most of all in the magnets Fe and FeSn, at 1.7 and 2.6 times the measured."}, "notes": ["BoltzTraP2 interpolated the bands from 7465 irreducible k-points. The sums over the Fermi surface are at 300 K, without spin–orbit coupling. The plasma frequency is Drude's, unscreened. All electrons are taken to have one mean free path λ, which isn't calculated. Correlations that make electrons heavier are left out."], "structure": {"cell": {"a": 10.46, "b": 3.661, "c": 10.525, "beta": 118.37}, "sites": [["Co", "4i", 0.3328, 0, 0.6611], ["Pd", "2a", 0, 0, 0], ["Se", "4i", 0.11, 0, 0.4476], ["Se", "4i", 0.228, 0, 0.2347], ["Se", "4i", 0.4397, 0, 0.1252]], "relaxed_in": "r²SCAN+rVV10", "starting_structure": "a calculated one from the Alexandria database"}, "values": {"plasma_frequency_eV": 2.94, "rms_fermi_velocity_1e5_m_per_s": 4.49, "resistivity_times_mean_free_path_1e-16_ohm_m2": 27.2, "lowest_plasma_frequency_eV": 1.73, "highest_plasma_frequency_eV": 3.78, "resistivity_times_mean_free_path_along_best_axis_1e-16_ohm_m2": 16.9, "resistivity_times_mean_free_path_along_worst_axis_1e-16_ohm_m2": 69.3}, "ground_state": {"method": "r²SCAN+rVV10", "program": "dft", "energy_above_hull_meV_per_atom": 72, "magnetic_order": "none"}, "notes_on_the_results": {"notes": ["The plasma frequency is 3.78 eV along b, 2.93 at 15° from c and 1.73 at 15° from the normal to the bc plane, with a root mean square of 2.94. On their own k-mesh, these sums have 0.32 states per eV and atom at the Fermi level.", "The resistivity times λ is 16.9 × 10⁻¹⁶ Ω m² along b, 27.3 at 13° from c and 69.3 at 13° from the normal to the bc plane, with a harmonic mean of 27.2."]}, "run_times": {"this_property": ["r²SCAN+rVV10 single point with band energies, 14 runs (9 atoms, 288 k-points): from 13 s (bands at 132 k-points) to 39 s (bands at 1,493 k-points) on 16 vCPUs (AMD EPYC), summing to 6.3 min.", "BoltzTraP2, band interpolation and Boltzmann transport, 4 runs (9 atoms, 5 bands): from 3 s (132 irreducible k-points) to 22 s (2,378 irreducible k-points) on 4 vCPUs (Intel Xeon), summing to 32 s.", "BoltzTraP2, band interpolation and Boltzmann transport (9 atoms, 5 bands, 7,465 irreducible k-points): 2.1 min on 32 vCPUs (Intel Xeon).", "Together these used 2.8 vCPU-hours."]}}